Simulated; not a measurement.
{"material": "amorphous Zn₅₂Ga₄₈ oxide", "family": "amorphous oxide semiconductors", "design": {"base": "Zn", "second": "Ga", "second_percent": 48, "third": null, "third_percent": 0, "fourth": null, "fourth_percent": 0}, "nominal_atomic_percent": {"Ga": 21.43, "O": 55.36, "Zn": 23.21}, "method": "One cell of this glass, which learned potentials quenched from the melt and DFT then relaxed. One cell's values scatter about the glass's. Springs kept the hot anions from pairing. So fast a quench leaves more disorder than a real glass has, and the composition may really crystallise or unmix. VASP then calculated the cells in r²SCAN+rVV10 at one k-point, without spin. A cell counts as relaxed if no force is over 0.15 eV/Å. A learned potential proposes how the ions follow a strain or a field, and directions in which it slides are pinned. That can leave one cell's modulus a fifth too high. The moduli are Voigt's averages, an upper bound. Neighbours are counted within 1.32 times the cation's usual distance to its three nearest anions, and their means are over the cations. The mean bond length averages each kind of bond's median. The formation energy is from the elements' crystals and molecules, whose runs had their own cutoff and k-meshes, with no correction. The electrons' responses are plain r²SCAN's. ε∞ is from our DFT code, by perturbation theory on a 3×3×3 mesh, with the cells as VASP had relaxed them. The ions' part of κ is VASP's, with Born charges from a finite field at one k-point. The spectrum is VASP's, of independent electrons on a 3×3×3 mesh, with the empty bands raised by HSE06's shift. Tauc's line is fitted where α is 30,000 to 200,000 per cm, and no gap is given where it ends well below the cells' lowest transitions. The index is at 633 nm, from our DFT code's ε∞, with that spectrum's dispersion.", "check_against_measurements": {"summary": "Against measurements on dense films and bulk glasses of oxides and oxynitrides, this method's mean error, and its root-mean-square error in a change, were: density 1% low and 5% (45 cases); Young's modulus 18% low and 21% (29 cases); index 1% high and 3% (34 cases); dielectric constant κ 3% low and 37% (76 cases); Tauc gap 13% low and 23% (31 cases, and 1 with no value). Over amorphous materials of all sorts, they were 1% high and 2% for 50 bond lengths, and 1% high and 13% for 53 coordination numbers. No formation energy or thermal conductivity was compared. Those cases had ε∞ from VASP's finite field at one k-point, so the index and κ with our DFT code's ε∞ haven't been compared with measurements.", "properties": {"density": {"bar": "met", "least_change_taken_as_resolved": "12%"}, "Young's modulus": {"bar": "missed, with an error in a change of 21% (23% among films), against a bar of 11% and 64% for predicting no change", "least_change_taken_as_resolved": "26%"}, "refractive index": {"bar": "missed, with an error in a change of 4.1% among films, against a bar of 3.5% and 19% for predicting no change", "least_change_taken_as_resolved": "7%"}, "dielectric constant κ": {"bar": "missed, with an error in a change of 37% (45% among films), against a bar of 15% and 90% for predicting no change", "least_change_taken_as_resolved": "57%"}, "mean bond length": {"bar": "missed, with an error in a change of 2.7% among films, against a bar of 2% and 22% for predicting no change", "least_change_taken_as_resolved": "4%"}, "mean coordination number": {"bar": "missed, with an error in a change of 13% (15% among films), against a bar of 10% and 69% for predicting no change", "least_change_taken_as_resolved": "17%"}}}, "atoms_in_the_cell": {"Ga": 22, "O": 57, "Zn": 24}, "density_g_per_cm3": 5.283, "youngs_modulus_gpa": 97.961, "mean_coordination": 4.326, "mean_bond_length_angstrom": 1.937, "formation_energy_ev_per_atom": -1.795, "static_dielectric_constant": 11.836, "refractive_index": 1.971, "bulk_modulus_gpa": 93.335, "shear_modulus_gpa": 36.964, "electronic_dielectric_constant": 3.739, "hse06_gap_between_levels_at_gamma_ev": 3.021, "failures": [], "structure_from_the_learned_potential": {"cubic_cell_side_angstrom": 10.849, "positions_angstrom": {"Ga": [[8.99, 4.021, 10.449], [4.336, 3.493, 0.123], [6.424, 10.485, 9.72], [10.604, 9.721, 6.976], [3.65, 8.449, 9.902], [8.407, 5.038, 4.069], [5.968, 3.021, 3.242], [5.585, 7.134, 7.593], [3.919, 1.021, 1.969], [7.946, 1.315, 7.343], [10.227, 6.763, 1.045], [10.715, 9.814, 1.78], [4.224, 0.897, 5.461], [6.259, 4.079, 6.26], [4.976, 1.879, 8.307], [1.646, 1.271, 5.919], [5.909, 9.765, 6.764], [2.172, 6.539, 3.606], [6.344, 10.838, 3.42], [3.434, 5.129, 8.776], [0.963, 6.772, 6.779], [10.802, 2.241, 8.351]], "O": [[4.539, 8.549, 7.025], [10.544, 3.39, 6.953], [7.168, 1.579, 2.99], [8.477, 2.635, 0.622], [10.092, 6.46, 7.57], [0.929, 6.601, 4.986], [2.432, 9.653, 9.295], [8.806, 6.806, 3.878], [7.921, 4.71, 5.832], [5.763, 10.717, 5.175], [5.284, 3.818, 4.778], [5.771, 1.329, 9.903], [3.297, 7.844, 0.725], [4.207, 6.818, 9.087], [9.534, 8.432, 1.276], [6.341, 7.537, 1.495], [2.688, 10.574, 5.414], [9.746, 9.238, 8.586], [1.224, 8.553, 7.181], [8.876, 5.581, 0.672], [8.123, 4.205, 8.848], [0.261, 10.377, 0.045], [0.509, 2.856, 1.661], [0.47, 0.565, 7.111], [7.683, 9.562, 3.446], [5.343, 5.289, 7.341], [5.122, 10.364, 2.109], [0.882, 2.086, 4.509], [7.725, 10.495, 0.194], [4.349, 3.475, 9.02], [2.518, 4.732, 3.537], [4.46, 0.358, 7.394], [5.37, 9.062, 9.94], [3.402, 7.868, 3.582], [4.296, 1.708, 3.714], [7.114, 10.556, 7.951], [8.69, 1.252, 5.679], [9.662, 9.212, 5.488], [5.276, 2.666, 1.516], [6.425, 2.457, 7.211], [0.676, 8.89, 3.128], [0.557, 6.996, 10.395], [9.169, 1.412, 8.735], [7.03, 8.133, 6.534], [3.175, 1.862, 0.451], [10.02, 0.466, 2.694], [2.785, 4.677, 10.624], [0.825, 6.144, 2.126], [1.476, 1.926, 9.256], [2.341, 0.045, 2.267], [9.733, 3.8, 3.691], [1.914, 5.58, 7.85], [5.682, 4.987, 0.033], [10.692, 3.904, 9.765], [7.073, 4.518, 2.935], [3.17, 2.333, 6.186], [7.0, 6.938, 8.865]], "Zn": [[9.37, 10.764, 9.971], [2.404, 9.56, 3.71], [4.593, 8.369, 2.091], [6.411, 4.867, 9.097], [5.955, 7.189, 10.482], [9.992, 2.647, 5.275], [9.388, 2.366, 2.25], [9.129, 10.766, 4.339], [2.03, 0.466, 10.355], [10.428, 7.806, 4.224], [9.187, 4.71, 7.321], [7.817, 8.156, 4.819], [2.914, 9.629, 7.262], [6.877, 1.656, 0.762], [0.342, 5.577, 9.072], [3.343, 3.538, 4.696], [0.707, 4.238, 2.985], [1.065, 1.353, 2.743], [6.98, 5.609, 1.416], [0.604, 8.792, 9.609], [1.406, 3.12, 10.823], [8.546, 7.755, 7.992], [2.195, 6.309, 0.652], [7.685, 8.95, 1.52]]}}, "structure_relaxed_by_dft": {"cubic_cell_side_angstrom": 10.807, "positions_angstrom": {"Ga": [[8.933, 3.983, 10.4], [4.311, 3.501, 0.138], [6.409, 10.435, 9.674], [10.543, 9.678, 6.957], [3.616, 8.43, 9.871], [8.382, 5.016, 4.055], [5.937, 3.017, 3.236], [5.552, 7.096, 7.555], [3.904, 1.02, 1.956], [7.912, 1.324, 7.318], [10.192, 6.742, 1.042], [10.715, 9.792, 1.786], [4.225, 0.892, 5.456], [6.194, 4.065, 6.228], [4.916, 1.864, 8.268], [1.66, 1.299, 5.955], [5.883, 9.707, 6.74], [2.192, 6.513, 3.582], [6.341, 10.793, 3.401], [3.427, 5.103, 8.703], [0.951, 6.73, 6.74], [10.765, 2.269, 8.329]], "O": [[4.493, 8.488, 6.959], [10.519, 3.41, 6.914], [7.162, 1.584, 2.983], [8.44, 2.595, 0.618], [10.039, 6.44, 7.543], [0.924, 6.52, 4.946], [2.398, 9.624, 9.243], [8.772, 6.78, 3.815], [7.856, 4.726, 5.816], [5.753, 10.662, 5.149], [5.226, 3.85, 4.735], [5.733, 1.317, 9.86], [3.27, 7.84, 0.752], [4.165, 6.797, 9.068], [9.52, 8.424, 1.25], [6.322, 7.508, 1.496], [2.669, 10.555, 5.402], [9.695, 9.208, 8.578], [1.213, 8.519, 7.111], [8.842, 5.56, 0.646], [8.058, 4.139, 8.793], [0.278, 10.381, 0.05], [0.507, 2.833, 1.646], [0.43, 0.578, 7.084], [7.668, 9.511, 3.429], [5.247, 5.258, 7.308], [5.117, 10.331, 2.082], [0.976, 2.159, 4.51], [7.694, 10.468, 0.21], [4.359, 3.472, 9.0], [2.562, 4.708, 3.459], [4.441, 0.307, 7.381], [5.348, 9.014, 9.889], [3.438, 7.84, 3.606], [4.262, 1.705, 3.716], [7.114, 10.498, 7.912], [8.658, 1.266, 5.647], [9.607, 9.148, 5.464], [5.246, 2.651, 1.521], [6.361, 2.425, 7.144], [0.709, 8.836, 3.125], [0.571, 6.973, 10.349], [9.129, 1.439, 8.718], [6.998, 8.072, 6.513], [3.153, 1.86, 0.441], [10.007, 0.472, 2.719], [2.763, 4.662, 10.578], [0.825, 6.123, 2.122], [1.53, 1.947, 9.162], [2.333, 0.031, 2.27], [9.712, 3.787, 3.675], [1.894, 5.526, 7.796], [5.651, 4.99, 0.056], [10.642, 3.867, 9.719], [7.058, 4.488, 2.917], [3.21, 2.343, 6.236], [6.958, 6.876, 8.839]], "Zn": [[9.341, 10.764, 9.961], [2.418, 9.523, 3.725], [4.597, 8.345, 2.098], [6.352, 4.807, 9.062], [5.883, 7.128, 10.448], [9.987, 2.638, 5.245], [9.337, 2.347, 2.259], [9.089, 10.714, 4.339], [2.029, 0.483, 10.288], [10.396, 7.754, 4.197], [9.128, 4.7, 7.284], [7.79, 8.106, 4.801], [2.891, 9.58, 7.224], [6.838, 1.621, 0.761], [0.335, 5.551, 9.042], [3.291, 3.495, 4.667], [0.721, 4.23, 2.962], [1.082, 1.363, 2.761], [6.973, 5.604, 1.424], [0.578, 8.772, 9.594], [1.407, 3.1, 10.777], [8.498, 7.725, 7.987], [2.196, 6.284, 0.647], [7.67, 8.911, 1.507]]}}, "run_times": ["r²SCAN response to a field in our DFT code, 4 runs (101 to 103 atoms): 26 to 33 s each on one H100."]}